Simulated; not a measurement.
{"formula": "MnPd3", "space_group": "I4/mmm", "property": "dilute substitutional solute", "of": {"solute": "Y"}, "method": {"name": "r²SCAN supercell, relaxed in a fixed cell and corrected for its strain", "program": "dft", "known_error": "In pure non-magnetic metals, plain r²SCAN missed 22 measured heats of solution by 0.13 eV on average and up to 0.5, 32 changes of volume by 0.6 Å³ and up to 3.8, with transition metals' the worst, and 18 bindings with a vacancy by 0.07 eV and up to 0.2, and all three heats at saturation were 0.3 to 0.7 eV too high; no compound was checked; no magnet was checked in this functional."}, "notes": ["One atom of Y took the place of one of Mn or Pd in an antiferromagnetic supercell of 80 atoms that repeats every 8.7 Å, and the atoms were relaxed in the fixed cell. Each of four unlike sites was calculated.", "An element's sites are numbered in the order in which the structure lists them.", "The remaining notes are on the crystal's structure and ground state.", "r²SCAN can give a metal moments that are too large, or that the real one lacks, and can choose the wrong order."], "values": {"replaces": "Mn", "heat_of_solution_from_its_element_eV": -2.95, "chemical_potential_of_the_replaced_atom_for_that_heat_from_its_element_eV": -1.28, "heat_of_solution_at_saturation_eV": 0.41, "change_of_volume_Å3_per_solute_atom": 10.1}, "structure": {"cell": {"a": 3.897, "c": 15.654}, "sites": [["Mn", "4e", 0, 0, 0.1243], ["Pd", "4c", 0, 0.5, 0], ["Pd", "4d", 0, 0.5, 0.25], ["Pd", "4e", 0, 0, 0.3749]], "relaxed_in": "r²SCAN", "starting_structure": "a measured one from the Crystallography Open Database"}, "ground_state": {"method": "r²SCAN", "program": "dft", "energy_above_hull_meV_per_atom": 0, "magnetic_order": "antiferromagnetic"}, "notes_on_the_results": {"notes": ["Its heat of solution on Mn is −2.95 eV, counted from hcp Y (space group P6_3/mmc, ferromagnetic in r²SCAN, unlike the real metal; the moments lower that metal by about 40 meV per Y atom), so dissolving it gives off heat. That is for the growth of the host that favours the solute most, with a chemical potential, counted from the element at 0 K, of −1.28 eV for Mn, in equilibrium with solid Mn₃Pd₁₁ from our own calculations. The heat would be −1.71 eV on Pd3, −1.70 eV on Pd1 and −1.65 eV on Pd2, in the growth that favours each. So those differences needn't be site preferences. The Y prefers the site of Mn to that of Pd3 by 1.28 eV where the host is grown poorest in Mn, and the site of Mn to that of Pd3 by 1.13 eV where it is poorest in Pd. At saturation the heat on Mn is 0.41 eV, with chemical potentials, counted from the elements at 0 K, of −3.25 eV for Y and −1.17 eV for Mn, in equilibrium with solid YPd₃ from the Materials Project. The higher the heat at saturation, the less dissolves.", "With the Y on Mn, relaxing moves the nearest atoms: 12 Pd by 0.07 Å outwards. The Y stays on the site, and as nearest neighbours has 12 Pd at 2.83 Å. By the cell's stress and the host's bulk modulus, each atom of Y would swell the crystal by 10.1 Å³, or 68% of a mean atom's volume. For the fixed cell's strain, 0.03 eV has been taken off its energy there. For a large misfit, larger cells changed the heats by up to 0.2 eV in our three tests, and may change them by more. The Y itself has next to no moment. The cell has a net moment of 5.68 μB.", "On Pd3 the Y would change the volume by +11.6 Å³, and has 8 Pd at 2.78 Å and 4 Mn at 2.98 Å. On Pd1 it would change the volume by +11.8 Å³, and has 8 Pd at 2.77 Å and 4 Mn at 2.98 Å. On Pd2 it would change the volume by +11.5 Å³, and has 8 Pd at 2.78 Å and 4 Mn at 2.97 Å.", "No site between the atoms was calculated. Each cell was relaxed again after the Y had been pushed 0.3 Å off its place, so that no symmetry could hold it. That gained no more than 0.02 eV. A lower form may still have been missed. Zero-point motion and the entropy of vibrations are left out."]}, "run_times": {"this_property": ["Choice of a supercell: 2 s on 16 vCPUs (AMD EPYC).", "r²SCAN single point (16 atoms, 700 k-points, spin-polarised): 3.2 min on 16 vCPUs (AMD EPYC).", "r²SCAN single point, 3 runs (spin-polarised): from 3.3 min (16 atoms, 700 k-points) to 11 min (80 atoms, 140 k-points) on 16 vCPUs (AMD EPYC), summing to 18 min.", "r²SCAN single point, 3 runs (80 atoms, 140 k-points, spin-polarised): 14 to 16 min each on 32 vCPUs (Intel Xeon), summing to 45 min.", "r²SCAN relaxation in a fixed cell, 12 runs (80 atoms, 18 k-points, spin-polarised): from 2.4 min (4 steps) to 6.3 min (5 steps) on 16 vCPUs (AMD EPYC), summing to 57 min.", "Together these used 45 vCPU-hours.", "Its runs, timed or not, include those on the perfect crystal, but not any shared ones behind its elements' energies and its competing phases."]}}